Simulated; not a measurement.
{"formula": "Na2TiSi4O11", "space_group": "I4/m", "property": "dielectric response", "method": {"name": "r²SCAN perturbation theory, at 0 K", "program": "dft"}, "notes": ["The indices and the reflectance, at normal incidence, hold well below the gap and above the vibrations, and the polarisability is by Clausius and Mossotti's relation. A single permittivity is a mean over directions, and the single index and the reflectance follow from the mean electronic permittivity. The principal indices are listed lowest first, and the birefringence is their spread.", "Tensors have x along a and y in the plane of a and b, and a Born tensor is that of the atom at its site's listed position, with a row for each direction of the field. An element's sites are numbered in the structure's order.", "The listed frequencies are harmonic, at Γ and transverse, with each degenerate set given once, and a negative one is imaginary. Stability away from Γ wasn't calculated.", "The remaining notes are on the crystal's structure and ground state.", "In a wide-gap oxide of Ti, V, Nb, Ta, Mo or W, the gap in r²SCAN is typically 0 to 15% below the measured edge of absorption, by our tests."], "structure": {"cell": {"a": 10.745, "c": 7.806}, "sites": [["Na", "8h", 0.1286, 0.1835, 0], ["Ti", "4e", 0, 0, 0.2564], ["Si", "16i", 0.012, 0.6914, 0.3078], ["O", "2a", 0, 0, 0], ["O", "2b", 0, 0, 0.5], ["O", "8h", 0.1968, 0.5444, 0], ["O", "16i", 0.0511, 0.8225, 0.2315], ["O", "16i", 0.0973, 0.3683, 0.1876]], "relaxed_in": "r²SCAN", "starting_structure": "a measured one from the Crystallography Open Database"}, "values": {"static_permittivity": null, "electronic_permittivity": 2.94, "ionic_permittivity": null, "refractive_index": 1.72, "principal_refractive_indices": [1.647, 1.647, 1.845], "birefringence": 0.199, "reflectance_below_the_gap": 0.069, "electronic_polarisability_Å3_per_formula_unit": 21.1, "static_permittivity_tensor": null, "electronic_permittivity_tensor": [[2.71, 0, 0], [0, 2.71, 0], [0, 0, 3.4]], "born_charges_e": [{"site": "Na", "mean": 1.06, "tensor": [[0.92, 0.08, 0], [0.05, 1.14, 0], [0, 0, 1.14]]}, {"site": "Ti", "mean": 6.16, "tensor": [[4.62, 0.43, 0], [-0.43, 4.62, 0], [0, 0, 9.24]]}, {"site": "Si", "mean": 3.39, "tensor": [[3.0, -0.2, 0.33], [0.21, 4.02, -0.15], [-0.25, 0.16, 3.15]]}, {"site": "O1", "mean": -3.12, "tensor": [[-1.19, -0.04, 0], [0.04, -1.19, 0], [0, 0, -6.99]]}, {"site": "O2", "mean": -3.18, "tensor": [[-0.91, -0.07, 0], [0.07, -0.91, 0], [0, 0, -7.72]]}, {"site": "O3", "mean": -1.72, "tensor": [[-1.3, 0.1, 0], [-0.02, -1.13, 0], [0, 0, -2.74]]}, {"site": "O4", "mean": -1.99, "tensor": [[-1.2, 0.14, 0.05], [0.14, -3.3, 0.25], [0.07, 0.23, -1.49]]}, {"site": "O5", "mean": -1.82, "tensor": [[-2.09, -0.76, 0.4], [-0.9, -2.04, 0.2], [0.42, 0.3, -1.33]]}], "infrared_active_frequencies_cm-1": [-390, 114, 124, 146, 192, 200, 215, 230, 245, 286, 324, 329, 338, 378, 404, 428, 444, 507, 521, 644, 652, 767, 813, 1012, 1018, 1025, 1093, 1118], "permittivity_that_each_adds": null, "other_optical_frequencies_cm-1": [91, 124, 125, 133, 150, 163, 171, 177, 190, 191, 194, 204, 205, 232, 249, 267, 275, 304, 307, 323, 324, 336, 361, 399, 404, 419, 444, 447, 464, 474, 506, 517, 522, 529, 579, 583, 677, 754, 790, 835, 994, 1006, 1012, 1013, 1021, 1022, 1083, 1115, 1118, 1128], "highest_polar_longitudinal_frequency_cm-1": 1169}, "measured": ["Measured: refractive index 1.612 (narsarsukite, at 589 nm, tetragonal)."], "ground_state": {"method": "r²SCAN", "program": "dft", "energy_above_hull_meV_per_atom": 11, "magnetic_order": "none"}, "notes_on_the_results": {"notes": ["The static permittivity is too unsure to count as a result. A vibration at Γ is imaginary, at 390i cm⁻¹, so in r²SCAN the crystal would distort, unless zero-point motion or heat holds it. The ions' response holds only at a minimum. Moving the atoms along the vibration at 390i cm⁻¹ would lower the space group to I4. From the electrons and the real vibrations alone, the static permittivity would be 7.25 in the plane of a and b and 6.58 along c, with a mean of 7.03. That leaves out a polar vibration that came out imaginary or at zero, so a real crystal's value may be far higher for a field along that vibration's dipole.", "The lowest optical vibration's kinetic energy is 55% Ti and 45% O, and the highest one's 63% O and 37% Si.", "By site, the lowest vibration's kinetic energy is 55% Ti, 26% O1 and 14% O2.", "The structure's symmetry forbids piezoelectricity."], "on_the_method": {"known_error": "In our tests against measurements, in r²SCAN, electronic permittivities under 5, in transition metals' compounds, were typically 10% off (4 crystals)."}}, "run_times": {"this_property": ["r²SCAN DFPT Γ-point phonons, permittivity and Born charges with their ground state (36 atoms, 3×3×3 k-mesh, further k-points of its own for the field's response): 76 s on 16 vCPUs (Intel Xeon)."]}}